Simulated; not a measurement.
{"formula": "NiZn0.476Sc0.524Sb", "space_group": "F-43m", "property": "random alloy", "of": {"alloy": "NiZn1-xScxSb", "x": 0.524}, "method": {"name": "r²SCAN on a special quasirandom cell of 63 atoms, at 0 K and without the entropy of mixing", "program": "The DFT code, and icet 4.0 for the arrangement", "known_error": "We have no test on such alloys, and in our tests on eight alloys of two metals, the mixing energy missed the measured or fitted one by 17 meV per atom on average, and by 48 in Cu–Au."}, "notes": ["Zn and Sc differ by an odd number of valence electrons. The cell has no spin and no defect to compensate that, where a real alloy may trap or compensate its carriers.", "Neither end member was found to have moments, and the cell was calculated without spin.", "The distances are means over each shared site's 4 nearest atoms."], "structure": {"cell": {"a": 6.008}, "sites": [["Ni", "4a", 0, 0, 0], [{"Zn": 0.476, "Sc": 0.524}, "4c", 0.25, 0.25, 0.25], ["Sb", "4d", 0.75, 0.75, 0.75]], "relaxed_in": "r²SCAN", "starting_structure": "one between the relaxed NiZnSb and ScNiSb, both begun in the structure of NiZnSb, which is a calculated one from the Materials Project"}, "values": {"mixing_energy_meV_per_atom": 49.6, "interaction_parameter_eV_per_shared_site": 0.597, "formation_energy_eV_per_atom": -0.582, "density_g_per_cm3": 7.2, "volume_Å3_per_atom": 18.07, "volume_above_vegards_law_percent": 1.2, "mean_nearest_neighbour_distances_Å": {"Ni–Zn": 2.58, "Ni–Sc": 2.63}}, "ground_state": {"method": "r²SCAN", "program": "dft", "energy_above_hull_meV_per_atom": 50}, "notes_on_the_results": {"notes": ["The cell has no gap in r²SCAN, so HSE06 wasn't run.", "The mixing energy takes the end members on the cell's own k-points, and would be 49.6 meV per atom with them on their usual meshes. In our tests on small cells of metals, the k-points left errors of up to 4 meV per atom in the mixing energy.", "The structure is the supercell's average, in NiZnSb's symmetry, and the atoms lie up to 0.08 Å from its sites. A learned potential took the relaxation's first steps, and DFT finished it.", "The formation energy is relative to ferromagnetic fcc Ni, hcp Sc (ferromagnetic in r²SCAN, unlike the real metal; the moments lower that metal by about 40 meV per Sc atom), hcp Zn and rhombohedral Sb."]}, "run_times": {"this_property": ["r²SCAN single point, 4 runs (3 atoms): from 4 s (9×9×9 k-mesh, light settings) to 8 s (9×9×9 k-mesh, spin-polarised, light settings) on 4 vCPUs (Intel Xeon), summing to 23 s.", "r²SCAN relaxation, 2 runs (3 atoms): 4 s (9×9×9 k-mesh, 4 steps) and 17 s (16×16×16 k-mesh, 5 steps) on 4 vCPUs (Intel Xeon 6975P-C).", "r²SCAN single point with band energies (3 atoms, 1,024 k-points, bands at 145 k-points): 12 s on 4 vCPUs (AMD EPYC 7R13).", "r²SCAN single point with density of states (3 atoms, 14×14×14 k-mesh): 10 s on 4 vCPUs (Intel Xeon Platinum 8488C).", "r²SCAN+SOC single point with density of states (3 atoms, 14×14×14 k-mesh): 28 s on 4 vCPUs (Intel Xeon Platinum 8259CL).", "The learned potential PET-OMat, first guess at the structure, which DFT may not use (3 atoms): 7 s on 4 vCPUs (AMD EPYC).", "r²SCAN single point, 8 runs (3 atoms): from 4 s (6×6×6 k-mesh, light settings) to 35 s (2,100 k-points) on 4 vCPUs (AMD EPYC), summing to 71 s.", "r²SCAN single point, 2 runs: 18 s (3 atoms, 2,100 k-points) and 4.5 min (63 atoms, 100 k-points) on 16 vCPUs (AMD EPYC).", "r²SCAN relaxation, 3 runs (3 atoms): from 6 s (7×7×7 k-mesh, 4 steps) to 6 s (6×6×6 k-mesh, 2 steps) on 4 vCPUs (AMD EPYC), summing to 18 s.", "r²SCAN relaxation (63 atoms, 48 k-points, 4 steps): 6.3 min on 16 vCPUs (AMD EPYC).", "r²SCAN single point with band energies, 5 runs (3 atoms, 7×7×7 k-mesh): from 5 s (bands at 13 k-points) to 6 s (bands at 84 k-points) on 4 vCPUs (AMD EPYC), summing to 26 s.", "The learned potential PET-MAD, relaxations of the shaken end members, with the choice of their supercell (63 atoms): 34 s on 4 vCPUs (AMD EPYC).", "icet and the learned potential PET-MAD, search for a special quasirandom structure, and its relaxation to start DFT from (63 atoms): 32 s on 4 vCPUs (AMD EPYC).", "Together these used 3.3 vCPU-hours.", "Of these, the runs added for a random alloy's supercell (methods run: r²SCAN, a learned potential) used 3.2 vCPU-hours.", "A calculation may also rest on runs that weren't added for it.", "Its runs, timed or not, include those on its pure end members."]}}